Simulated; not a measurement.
{"series": "The ions of PH₃₋ₙ(NHMe)ₙ, in the gas", "what_changes": "the number of H ligands that NHMe replaces, n", "about": "These values are gathered from the members' own records, and the series may have further members that aren't given here. A pair of members is compared in the methods that have both. The methods disagree on it if two put it in opposite orders, each by more than any stated margin, and it's otherwise too close to tell if one is within that margin. Signs are counted likewise. A percentage is null where the mean size is within the margin. Agreement between methods doesn't show that they're right.", "quantities": [{"quantity": "the vertical ionisation energy, in eV", "methods_and_checks": ["Single points in PySCF, in a triple-zeta basis with diffuse functions (quadruple zeta for CCSD(T)), on ωB97X-D3(BJ) structures, with a shared spin–orbit shift and, unless the value is vertical, zero-point energy. A member may never have been made. The check that follows covers only the members that are marked as within it. On 58 measured vertical ionisation energies of main-group molecules (all closed-shell, and mostly halides, hydrides and organics), ωB97M-V is off by a mean of 0.14 eV (1.3%), which passes the limit of 3% that was set beforehand, as do its trends."], "members": [{"member": "PH3", "note": "It's within the check.", "ωB97M-V": 10.55, "PBE0-D3(BJ)": 10.45, "r²SCAN-D4": 10.41, "B2GP-PLYP-D3(BJ)": 10.44, "CCSD(T)": 10.56}, {"member": "PH2(NHMe)", "ωB97M-V": 9.34, "PBE0-D3(BJ)": 9.21, "r²SCAN-D4": 9.1, "B2GP-PLYP-D3(BJ)": 9.34, "CCSD(T)": 9.41}, {"member": "PH(NHMe)2", "ωB97M-V": 8.71, "PBE0-D3(BJ)": 8.4, "r²SCAN-D4": 8.19, "B2GP-PLYP-D3(BJ)": 8.58, "CCSD(T)": 8.7}, {"member": "P(NHMe)3", "ωB97M-V": 7.92, "PBE0-D3(BJ)": 7.7, "r²SCAN-D4": 7.55, "B2GP-PLYP-D3(BJ)": 7.87, "CCSD(T)": 7.99}], "agreement": {"margin": 0.05, "all methods": {"on_each_member's_sign": {"agree": 4, "disagree": 0}, "on_each_pair's_order": {"agree": 6, "disagree": 0}}, "PBE0-D3(BJ) against ωB97M-V": {"on_each_member's_sign": {"agree": 4, "disagree": 0}, "on_each_pair's_order": {"agree": 6, "disagree": 0}, "mean_difference": -0.19, "mean_absolute_difference_as_percent_of_the_mean_size": 2.1, "mean_absolute_difference_in_changes_between_members_as_percent_of_their_mean_size": 8.5}, "r²SCAN-D4 against ωB97M-V": {"on_each_member's_sign": {"agree": 4, "disagree": 0}, "on_each_pair's_order": {"agree": 6, "disagree": 0}, "mean_difference": -0.318, "mean_absolute_difference_as_percent_of_the_mean_size": 3.5, "mean_absolute_difference_in_changes_between_members_as_percent_of_their_mean_size": 14.9}, "B2GP-PLYP-D3(BJ) against ωB97M-V": {"on_each_member's_sign": {"agree": 4, "disagree": 0}, "on_each_pair's_order": {"agree": 6, "disagree": 0}, "mean_difference": -0.0725, "mean_absolute_difference_as_percent_of_the_mean_size": 0.8, "mean_absolute_difference_in_changes_between_members_as_percent_of_their_mean_size": 5.3}, "CCSD(T) against ωB97M-V": {"on_each_member's_sign": {"agree": 4, "disagree": 0}, "on_each_pair's_order": {"agree": 6, "disagree": 0}, "mean_difference": 0.035, "mean_absolute_difference_as_percent_of_the_mean_size": 0.4, "mean_absolute_difference_in_changes_between_members_as_percent_of_their_mean_size": 3.5}}}, {"quantity": "the adiabatic ionisation energy, in eV", "methods_and_checks": ["Single points in PySCF, in a triple-zeta basis with diffuse functions (quadruple zeta for CCSD(T)), on ωB97X-D3(BJ) structures, with a shared spin–orbit shift and, unless the value is vertical, zero-point energy. A member may never have been made. Each ion has the lowest form that any start reached. Other isomers weren't searched for, and may lie lower. The check that follows covers only the members that are marked as within it. On 34 measured adiabatic ionisation energies of main-group molecules (mostly small hydrides, halides and alkyls, and none of Ga, In, Sn or Zn), ωB97M-V is off by a mean of 0.16 eV (1.6%), which passes the limit of 3% that was set beforehand, as do its trends."], "members": [{"member": "PH3", "ωB97M-V": 9.85, "PBE0-D3(BJ)": 9.72, "r²SCAN-D4": 9.68, "B2GP-PLYP-D3(BJ)": 9.68, "CCSD(T)": 9.81}, {"member": "PH2(NHMe)", "ωB97M-V": 8.22, "PBE0-D3(BJ)": 8.05, "r²SCAN-D4": 7.96, "B2GP-PLYP-D3(BJ)": 8.11, "CCSD(T)": 8.25}, {"member": "PH(NHMe)2", "ωB97M-V": 7.69, "PBE0-D3(BJ)": 7.49, "r²SCAN-D4": 7.38, "B2GP-PLYP-D3(BJ)": 7.55, "CCSD(T)": 7.71}, {"member": "P(NHMe)3", "ωB97M-V": 7.12, "PBE0-D3(BJ)": 6.88, "r²SCAN-D4": 6.79, "B2GP-PLYP-D3(BJ)": 6.98, "CCSD(T)": 7.15}], "agreement": {"margin": 0.05, "all methods": {"on_each_member's_sign": {"agree": 4, "disagree": 0}, "on_each_pair's_order": {"agree": 6, "disagree": 0}}, "PBE0-D3(BJ) against ωB97M-V": {"on_each_member's_sign": {"agree": 4, "disagree": 0}, "on_each_pair's_order": {"agree": 6, "disagree": 0}, "mean_difference": -0.185, "mean_absolute_difference_as_percent_of_the_mean_size": 2.3, "mean_absolute_difference_in_changes_between_members_as_percent_of_their_mean_size": 4.1}, "r²SCAN-D4 against ωB97M-V": {"on_each_member's_sign": {"agree": 4, "disagree": 0}, "on_each_pair's_order": {"agree": 6, "disagree": 0}, "mean_difference": -0.268, "mean_absolute_difference_as_percent_of_the_mean_size": 3.3, "mean_absolute_difference_in_changes_between_members_as_percent_of_their_mean_size": 6.1}, "B2GP-PLYP-D3(BJ) against ωB97M-V": {"on_each_member's_sign": {"agree": 4, "disagree": 0}, "on_each_pair's_order": {"agree": 6, "disagree": 0}, "mean_difference": -0.14, "mean_absolute_difference_as_percent_of_the_mean_size": 1.7, "mean_absolute_difference_in_changes_between_members_as_percent_of_their_mean_size": 2.1}, "CCSD(T) against ωB97M-V": {"on_each_member's_sign": {"agree": 4, "disagree": 0}, "on_each_pair's_order": {"agree": 6, "disagree": 0}, "mean_difference": 0.01, "mean_absolute_difference_as_percent_of_the_mean_size": 0.4, "mean_absolute_difference_in_changes_between_members_as_percent_of_their_mean_size": 2.5}}}, {"quantity": "the peak of the total cross section for ionisation by electrons, in Å²", "methods_and_checks": ["The binary-encounter-Bethe (BEB) model, on PySCF's Hartree–Fock orbitals with its threshold moved to DFT's ionisation energy, or on G₀W₀'s levels from ωB97X-D3(BJ). Both have core potentials beyond Ne. On 13 measured peak cross sections of main-group molecules (etchants, CO2 and halides of Si, Ga, Ge and Sn), BEB on Hartree–Fock's levels is off by a mean of 1.54 Å² (20.6%), and it misses the limits that were set beforehand (20% in values, 50% in their differences, and 85% of those with the right sign). On those 13, BEB on G₀W₀'s levels is off by 22.7%, and misses the limits too. On 7 more (alcohols, oxides of nitrogen and C2H2), which are too few to judge, the two are off by 12.5% and 20.6%, or 16.1% and 19.5% with a rough value for SiMe4."], "members": [{"member": "PH3", "BEB on Hartree–Fock's levels": 4.86, "BEB on G₀W₀'s levels": 5.08}, {"member": "PH2(NHMe)", "BEB on Hartree–Fock's levels": 9.52, "BEB on G₀W₀'s levels": 10.1}, {"member": "PH(NHMe)2", "BEB on Hartree–Fock's levels": 14.1, "BEB on G₀W₀'s levels": 15.6}, {"member": "P(NHMe)3", "BEB on Hartree–Fock's levels": 18.7, "BEB on G₀W₀'s levels": 21.1}], "agreement": {"BEB on G₀W₀'s levels against BEB on Hartree–Fock's levels": {"on_each_member's_sign": {"agree": 4, "disagree": 0}, "on_each_pair's_order": {"agree": 6, "disagree": 0}, "mean_difference": 1.18, "mean_absolute_difference_as_percent_of_the_mean_size": 10.0, "mean_absolute_difference_in_changes_between_members_as_percent_of_their_mean_size": 16.2}}}, {"quantity": "the mean static electronic polarisability, in Å³", "methods_and_checks": ["ωB97M-V without its VV10 term, in PySCF, with all electrons in x2c-TZVPPall and diffuse functions. The polarisability is the electronic part alone, from the dipole in small static fields. The check that follows covers only the members that are marked as within it. On 16 measured polarisabilities (of hydrides, halides, three metallocenes and OsO4), ωB97M-V is off by a mean of 0.31 Å³ (3.6%), which passes the limit of 6% that was set beforehand, as do its trends."], "members": [{"member": "PH3", "note": "It's within the check.", "ωB97M-V": 4.53}, {"member": "PH2(NHMe)", "ωB97M-V": 7.53}, {"member": "PH(NHMe)2", "ωB97M-V": 10.5}, {"member": "P(NHMe)3", "ωB97M-V": 13.8}]}]}